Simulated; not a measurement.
{"formula": "NiH4I2O10·6H2O", "space_group": "P2_1/c", "property": "magnetic ground state among collinear orders", "method": {"name": "r²SCAN+rVV10", "program": "dft", "known_error": "On insulators without a U in our tests, it told rightly whether a magnet has a net moment or is an antiferromagnet in 124 of 135, missed measured ordered moments by 0.4 μB on average, and gave an order to 9 of 22 that really have none. Its competing phases and elements may have used any of our builds. Put on one zero, their energies agreed within 0.13 meV per atom in nine of ten, but about one magnetic run in fifty ended in another state."}, "notes": ["The moments are spins alone, and a site's is that within a sphere whose radius is about 0.4 of its atom's shortest bond.", "The values with spin–orbit coupling rest on a further run, with no atom moved and the spins started along c. All the others leave it out.", "Without a U, the gap in r²SCAN+rVV10 of a compound with moments on an open d shell can be several times too narrow."], "caution": "Some of these results are doubtful; see the notes after them.", "values": {"magnetic_order": "ferromagnetic", "kind_of_order_is_decided_in_this_method": false, "net_moment_μB_per_formula_unit": 2.0, "magnetisation_T": 0.077, "site_moments_μB": {"Ni": 1.7}, "with_spin_orbit": {"sizes_of_spin_moments_μB": {"Ni": 1.7}, "net_spin_moment_μB_per_formula_unit": 2.0}, "without_it_on_the_same_k_points": {"sizes_of_spin_moments_μB": {"Ni": 1.7}, "net_spin_moment_μB_per_formula_unit": 2.0}}, "structure": {"cell": {"a": 10.708, "b": 5.311, "c": 11.534, "beta": 112.2}, "sites": [["Ni", "2a", 0, 0, 0], ["H", "4e", 0.0408, 0.1424, 0.2277], ["H", "4e", 0.1171, 0.6599, 0.3455], ["H", "4e", 0.111, 0.545, 0.0871], ["H", "4e", 0.1864, 0.2297, 0.4709], ["H", "4e", 0.2046, 0.7349, 0.6557], ["H", "4e", 0.2457, 0.1562, 0.1071], ["H", "4e", 0.3641, 0.5761, 0.393], ["H", "4e", 0.4772, 0.6479, 0.6735], ["I", "4e", 0.3768, 0.0259, 0.3753], ["O", "4e", 0.0303, 0.6712, 0.354], ["O", "4e", 0.1091, 0.7156, 0.1183], ["O", "4e", 0.1641, 0.2315, 0.0454], ["O", "4e", 0.2172, 0.1707, 0.3476], ["O", "4e", 0.3114, 0.7132, 0.412], ["O", "4e", 0.3556, 0.5744, 0.7184], ["O", "4e", 0.4383, 0.1071, 0.5572], ["O", "4e", 0.4437, 0.1513, 0.853]], "relaxed_in": "r²SCAN+rVV10", "starting_structure": "a calculated one from the Materials Cloud three-dimensional crystals database, as copied in the data set Massive Atomic Diversity"}, "ground_state": {"method": "r²SCAN+rVV10", "program": "dft", "energy_above_hull_meV_per_atom": 26}, "notes_on_the_results": {"notes": ["The lowest orders that were compared lie within 1 meV per magnetic atom of each other, so in this method the crystal would order only below about 10 K, if at all, unless other pairs of spins couple more strongly.", "The magnetic order is undecided, since the lowest states are too close to rank with confidence. One of them has opposed spins and no net moment, and the values are for another.", "This is the lowest state found from seven collinear starts. With the full k-points, and relaxed only where that promised a gain, the best other state, in which the share of Ni–Ni pairs that are opposed is all at 5.31 Å, half at 6.35 Å and half at 10.41 Å, lies within 0.1 meV per Ni of it."]}}